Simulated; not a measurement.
{"formula": "CrIrP", "space_group": "Pnma", "property": "altermagnetism and spin splitting", "method": {"name": "r²SCAN", "program": "dft", "known_error": "Its classing of a given order agreed with a second analysis for all 137 antiferromagnets in our tests, so it is as sure as the calculated order and structure."}, "notes": ["These values belong to the calculated collinear order, which may well not be the real one, and another order would have others.", "The values leave out spin–orbit coupling.", "The remaining notes are on the crystal's structure and ground state.", "r²SCAN can give a metal moments that are too large, or that the real one lacks, and can choose the wrong order.", "r²SCAN's large moments on Cr made several metals' volumes over 5% too large in our tests."], "caution": "The crystal's structure or ground state is in some doubt; see the notes after the results.", "values": {"is_altermagnet": false, "largest_spin_moment_within_a_sphere_μB": 3.15, "best_other_order_less_best_altermagnet_meV_per_magnetic_atom": -74}, "structure": {"cell": {"a": 6.23, "b": 3.72, "c": 7.084}, "sites": [["Cr", "4c", 0.0247, 0.25, 0.1613], ["Ir", "4c", 0.154, 0.25, 0.5719], ["P", "4c", 0.2716, 0.25, 0.876]], "relaxed_in": "r²SCAN", "starting_structure": "a calculated one from the Alexandria database"}, "ground_state": {"method": "r²SCAN", "program": "dft", "energy_above_hull_meV_per_atom": 0, "magnetic_order": "antiferromagnetic"}, "notes_on_the_results": {"notes": ["In the calculated order, spins are opposed in all of the Cr–Cr pairs at 2.96 Å and in half at 3.36 Å. The real crystal's pattern can be another.", "It isn't an altermagnet, since a translation takes one spin's atoms to the other's, which makes the two spins' bands the same at every k-point. Of the orders that were searched, the best altermagnet lies 74 meV per Cr higher. That compares the best order of each sort on the structure and k-points of the search's rougher runs, and so leaves out what each gains by relaxing.", "The remaining notes are on the crystal's structure and ground state.", "In its magnetic order, a distortion strains the crystal by up to 0.2% and shifts atoms by up to 0.03 Å, which is averaged out in the structure that is given.", "The ground state's bands, in r²SCAN, touch or overlap only slightly, and that functional can close a real gap."]}}